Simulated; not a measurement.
{"formula": "Au2F5", "space_group": "C2/c", "property": "effective masses", "method": {"name": "r²SCAN without spin–orbit coupling or phonons, as the bare bands' conductivity masses, averaged over each edge's carriers at 300 K", "program": "The DFT code and BoltzTraP2 26.3.1", "known_error": "We have no test on magnets or on bands as narrow as its holes', whose masses depend strongly on the functional, and whose real carriers often hop as small polarons."}, "notes": ["The layers lie in the ab plane.", "A carrier's mass is the harmonic mean over directions.", "The distance to the next band is the least at one k-point, among the states within 0.1 eV of the edge.", "Spin–orbit coupling on its heavy atoms can change the masses markedly.", "The moments are held in their order, which a real crystal may have lost at 300 K. Another order, even of nearly the same energy, can halve or double a heavy mass.", "The remaining notes are on the crystal's structure and ground state.", "The ground state's band edges weren't searched for again with spin–orbit coupling, so its gap with that may be too wide. The ground state's two gaps alone don't show whether spin–orbit coupling has inverted the bands.", "r²SCAN can choose the wrong magnetic order, or give one to a crystal that really has none."], "caution": "Some of these results are doubtful; see the notes after them.", "structure": {"cell": {"a": 12.997, "b": 4.54, "c": 8.016, "beta": 111.67}, "sites": [["Au", "8f", 0.1539, 0.2287, 0.2928], ["F", "4e", 0, 0.3837, 0.25], ["F", "8f", 0.1258, 0.0952, 0.9288], ["F", "8f", 0.1878, 0.4217, 0.6637]], "relaxed_in": "r²SCAN", "starting_structure": "a calculated one from the Alexandria database"}, "values": {"electron_mass_mₑ": 1.0, "electron_masses_by_direction_mₑ": {"at 5° from a": 0.38, "along b": 5.2, "at 5° from the normal to the ab plane": 9.1}, "electron_mass_within_layers_mₑ": 0.71, "electron_density_of_states_mass_mₑ": 4.5, "effective_density_of_conduction_states_at_300_K_per_cm3": 2.4e+20, "distance_to_the_next_conduction_band_of_its_spin_eV": 0.0, "hole_mass_mₑ": 3.2, "hole_masses_by_direction_mₑ": {"at 19° from c": 1.6, "at 19° from the normal to the bc plane": 5.5, "along b": 7.2}, "hole_mass_within_layers_mₑ": 4.0, "hole_density_of_states_mass_mₑ": 3.0, "effective_density_of_valence_states_at_300_K_per_cm3": 1.3e+20, "distance_to_the_next_valence_band_of_its_spin_eV": 0.11}, "ground_state": {"method": "r²SCAN", "program": "dft", "energy_above_hull_meV_per_atom": 80, "magnetic_order": "antiferromagnetic"}, "notes_on_the_results": {"notes": ["The gap of these bands, 0.17 eV, is well under HSE06's, 0.79, so their edges may be other states than the real ones, or have other shapes.", "The magnetic cell is twice as large as the crystal's primitive cell. That folds the bands, so the next band can be the same one, brought from another wavevector.", "The remaining notes are on the crystal's structure and ground state.", "The crystal's relaxation moved far from the starting structure.", "Another structure of this formula, one built by analogy with a form of Ag₂F₅, in space group P-1, lies 59 meV per atom below the crystal.", "In r²SCAN, a gap as narrow as this crystal's is often half the real one, or less."]}, "run_times": {"this_property": ["r²SCAN single point with band energies, 7 runs (28 atoms, 240 k-points, spin-polarised): from 61 s (bands at 39 k-points) to 3.3 min (bands at 320 k-points) on 16 vCPUs, summing to 14 min.", "BoltzTraP2, band interpolation and Boltzmann transport (28 atoms, 10 bands, 724 irreducible k-points): 21 s on 4 vCPUs (AMD EPYC).", "Together these used 3.6 vCPU-hours."]}}